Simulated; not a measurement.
{"formula": "Y2Au4Ga3Ge", "space_group": "P-4m2", "property": "Mössbauer parameters", "of": {"nucleus": "197Au"}, "method": {"name": "r²SCAN", "program": "dft", "known_error": "Those of linear gold(I) were 11 to 38% too small, and those of square-planar gold(III) up to 1.9 mm/s off, most of all where the measured one is near zero."}, "notes": ["Spin–orbit coupling is left out, which can move the gradients at and beside Au. In our tests it moved some heavy elements' by next to nothing, and Bi's in Bi₂Se₃ by over half.", "The line was fitted to shifts from −1.47 to +2.45 mm/s, so one outside that range may be further off."], "caution": "Some of these results are doubtful; see the notes after them.", "values": {"sites": {"Au1": {"isomer_shift_mm_per_s": null, "quadrupole_splitting_mm_per_s": -0.95, "Vzz_1e21_V_per_m2": -8.99, "asymmetry": 0, "Vzz_axis": "along c"}, "Au2": {"isomer_shift_mm_per_s": null, "quadrupole_splitting_mm_per_s": -0.96, "Vzz_1e21_V_per_m2": -9.02, "asymmetry": 0, "Vzz_axis": "along c"}, "Au3": {"isomer_shift_mm_per_s": null, "quadrupole_splitting_mm_per_s": -0.62, "Vzz_1e21_V_per_m2": -5.7, "asymmetry": 0.4, "Vzz_axis": "along c (towards a neighbouring Ga)"}}}, "structure": {"cell": {"a": 4.25, "c": 10.902}, "sites": [["Y", "2g", 0, 0.5, 0.2409], ["Au", "1a", 0, 0, 0], ["Au", "1b", 0.5, 0.5, 0], ["Au", "2g", 0, 0.5, 0.6398], ["Ga", "1c", 0.5, 0.5, 0.5], ["Ga", "2g", 0, 0.5, 0.8654], ["Ge", "1d", 0, 0, 0.5]], "relaxed_in": "r²SCAN", "starting_structure": "a calculated one from the Alexandria database"}, "ground_state": {"method": "r²SCAN", "program": "dft", "energy_above_hull_meV_per_atom": 42, "magnetic_order": "none"}, "notes_on_the_results": {"notes": ["The parameters are for atoms at rest. Velocities are for the γ ray of 77.3 keV. The splitting has the sign of eQVzz, for the ground level's tabulated quadrupole moment Q of +547 mb (Stone, IAEA, INDC(NDS)-0833, 2021). A site's number counts its element's sites in the structure's order.", "At Au1 the isomer shift comes out as +2.77 mm/s.", "At Au2 the isomer shift comes out as +2.76 mm/s.", "At Au3 the isomer shift comes out as +4.11 mm/s.", "At Au3, a coarser mesh of k-points changes the quadrupole splitting by 0.06 mm/s.", "By Löwdin's projections in the DFT code, Au1's d orbitals hold 9.59 electrons, and dxy + dx²−y² − (dxz + dyz)/2 − dz² is +0.03, with z along the axis of Vzz; Au2's d orbitals hold 9.59 electrons, and dxy + dx²−y² − (dxz + dyz)/2 − dz² is +0.03, with z along the axis of Vzz; Au3's d orbitals hold 9.53 electrons, and dxy + dx²−y² − (dxz + dyz)/2 − dz² is +0.01, with z along the axis of Vzz. These counts move charge from anions to cations, so they compare only between sites with like neighbours, and to about 0.03 electron. A positive imbalance makes Vzz more positive, but uneven p orbitals, which aren't counted, often outweigh it.", "The isomer shift is against a source in Pt, from the density at the nucleus by a straight line that is fitted to the measured shifts of 12 sites. It misses those by nearly a fifth of their range, so the shift isn't given as a value."]}, "run_times": {"this_property": ["r²SCAN single point with electric field gradients (10 atoms, 1,960 k-points): 3.6 min on 4 vCPUs (Intel Xeon).", "r²SCAN single point with electric field gradients on a coarser k-mesh as a check (10 atoms, 968 k-points): 49 s on 4 vCPUs (Intel Xeon).", "r²SCAN single point (10 atoms, 432 k-points): 43 s on 4 vCPUs (AMD EPYC).", "Together these used 21 vCPU-minutes."]}}